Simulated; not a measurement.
{"formula": "Ca4FeN4", "space_group": "Ibca", "property": "refractive index and optical absorption", "method": {"name": "r²SCAN by independent particles, moved to HSE06's gap, without excitons, local fields, phonons or spin–orbit coupling", "program": "dft", "known_error": "We have no test on magnets, and in our tests on 54 other crystals with direct gaps over 1.2 eV, it missed the refractive index measured below the gap by 3% on average."}, "notes": ["In a magnet one shift for all transitions is crude, and those within an ion's own shell, which colour many such crystals, are missing.", "HSE06 can open a false gap in a magnetic chalcogenide, pnictide or intermetallic compound of V, Cr, Fe, Co or Ni that is really a metal, or make a real gap far too wide: in one of our tests three times the measured one.", "The onsets share the error of HSE06's gap. In our tests on 44 magnetic insulators of 3d metals, HSE06 missed the measured gap, mostly an edge of absorption, by 0.7 eV on average, and was usually too wide.", "Coordinates of k are in the reciprocal axes of the conventional cell.", "The remaining notes are on the crystal's structure and ground state.", "r²SCAN can choose the wrong magnetic order, or give one to a crystal that really has none."], "caution": "Some of these results are doubtful; see the notes after them.", "structure": {"cell": {"a": 6.826, "b": 6.938, "c": 22.241}, "sites": [["Ca", "8d", 0.25, 0.0021, 0], ["Ca", "8e", 0, 0.25, 0.1107], ["Ca", "16f", 0.1711, 0.1022, 0.3067], ["Fe", "8e", 0, 0.25, 0.4217], ["N", "8e", 0, 0.25, 0.2205], ["N", "8e", 0, 0.25, 0.4992], ["N", "16f", 0.1501, 0.1, 0.8826]], "relaxed_in": "r²SCAN", "starting_structure": "a calculated one from the Open Quantum Materials Database"}, "values": {"refractive_index_at_long_wavelengths": 2.65, "electronic_permittivity": 7.04, "refractive_index_at_589_nm": 3.31, "refractive_index_at_589_nm_by_polarisation": {"along a": 3.25, "along b": 3.25, "along c": 3.43}, "birefringence_at_long_wavelengths": 0.164, "birefringence_at_589_nm": 0.179, "abbe_number": null, "onset_of_direct_absorption_at_1_per_μm_eV": 1.92, "onset_above_band_gap_eV": 0.22, "onset_of_direct_absorption_at_10_per_μm_eV": 2.29, "direct_absorption_at_589_nm_per_μm": 3.6, "efficiency_of_an_ideal_solar_cell_0.5_μm_thick_by_direct_absorption_percent": 22.3}, "ground_state": {"method": "r²SCAN", "program": "dft", "energy_above_hull_meV_per_atom": 0, "magnetic_order": "antiferromagnetic"}, "notes_on_the_results": {"notes": ["Every transition is moved up by 0.63 eV, which makes the least direct gap 1.79 eV, as in HSE06. The band gap in HSE06 is 1.70 eV, and without phonons nothing is absorbed between the two.", "The transition across r²SCAN's least direct gap, at the zone-boundary point k = (0, 0, 1), is weak: its Kane energy 2|p|²/m is 0.02 eV, as a mean over polarisations (0.00 along a, 0.00 along b and 0.06 along c). The first transition at that point whose mean Kane energy is 1 eV or more lies 1.28 eV higher.", "Some polarisation reaches 1 per μm at 1.82 eV, and at 1.96 eV all of them do, a spread of 0.14 eV. By axis, it is first reached at 1.96 eV along a, 1.82 eV along b and 1.95 eV along c.", "Up to 9 eV, the mean ε₂, smoothed by 0.1 eV, has peaks of 8.9 at 2.9 eV, 7.7 at 4.9 eV and 5.2 at 6.9 eV.", "Light of 589 nm lies above the direct gap, so the index there is the real part of a complex one, which we haven't tested and which can change fast with the wavelength. The mean index rises by 0.2479 from 656 to 486 nm, for an Abbe number of 9.3, which doesn't count, since the crystal absorbs at or near those wavelengths.", "Sunlight (AM1.5G) offers 22.5 mA/cm² above the band gap of 1.70 eV, of which a film 500 nm thick on a mirror, with no reflection at its front, absorbs 17.4 by direct transitions. With only the radiative loss of a perfect absorber with that gap, a film's efficiency would be 22.3%.", "The remaining notes are on the crystal's structure and ground state.", "Without a U, the gap in r²SCAN of a compound with moments on an open d shell can be several times too narrow."]}, "run_times": {"this_property": ["HSE06 single point with band energies (36 atoms, 15 k-points, bands at 4 k-points, spin-polarised): 94 s on 16 vCPUs (AMD EPYC).", "r²SCAN single point with independent-particle optics (36 atoms, 72 k-points, 363 bands, k·p interpolation between the k-points, spin-polarised): 3.5 min on 16 vCPUs (AMD EPYC).", "r²SCAN single point with independent-particle optics (36 atoms, 72 k-points, 1 k-point for the optics, 147 empty bands, spin-polarised): 2.5 min on 16 vCPUs (AMD EPYC).", "Together these used 2.0 vCPU-hours."]}}